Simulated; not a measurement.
{"formula": "Eu2OCl3", "space_group": "C2/m", "property": "Bader charges", "method": {"name": "r²SCAN, with Bader's analysis of the density", "program": "our DFT code", "known_error": "In our tests on over 100 crystals, our DFT code's and VASP's mean charges of an element differed by 0.01 e in the median, and by about 0.3 e at most, in perchlorates, where our DFT code's match a calculation with all the electrons."}, "notes": ["A Bader charge is not an oxidation state: in a salt it's usually smaller, and in an alloy it also counts how the atoms share the space.", "Our own script averages the atoms' charges, and gives any maximum of the density on a bond between two like atoms of a non-metal or metalloid to those atoms.", "Electrons between the atoms, as in an electride, count as an atom's unless the density has a maximum there.", "The remaining notes are on the crystal's structure and ground state.", "r²SCAN can make the volume of a compound of divalent Eu 5% too small. It also binds trivalent Eu too weakly, by about 0.6 eV for each Eu atom beyond its usual error, in our test against measurement.", "r²SCAN can choose the wrong magnetic order in a metal."], "caution": "The crystal's structure or ground state is in some doubt; see the notes after the results.", "values": {"mean_charges_e": {"Eu": 1.83, "O": -1.39, "Cl": -0.76}, "mean_basin_volumes_Å3": {"Eu": 17.8, "O": 16.6, "Cl": 31.1}}, "structure": {"cell": {"a": 15.719, "b": 4.049, "c": 10.457, "beta": 117.37}, "sites": [["Eu", "4i", 0.0936, 0, 0.446], ["Eu", "4i", 0.3633, 0, 0.2008], ["O", "4i", 0.0719, 0, 0.6511], ["Cl", "4i", 0.161, 0, 0.0083], ["Cl", "4i", 0.2739, 0, 0.3849], ["Cl", "4i", 0.4466, 0, 0.7592]], "relaxed_in": "r²SCAN", "starting_structure": "a guess, made by putting other elements into another crystal's structure, and relaxing or resizing it with learned potentials"}, "ground_state": {"method": "r²SCAN", "program": "our DFT code", "energy_above_hull_meV_per_atom": 12, "magnetic_order": "ferromagnetic", "kind_of_order_is_decided_in_this_method": false}, "notes_on_the_results": {"notes": ["The remaining notes are on the crystal's structure and ground state.", "Its Eu has a moment of about 6 μB, which marks it as trivalent, or nearly so. The real trivalent ion has no moment in its ground state, since its orbital moment, which is left out here, cancels its spin. r²SCAN also puts its one empty majority-spin 4f level at or just above the Fermi level, which closes any real gap or makes it far too narrow.", "The magnetic order is undecided, since the lowest states are too close to rank with confidence.", "r²SCAN puts europium's filled 4f states too high, which often closes a gap, and then makes its magnetic order unreliable. In that functional the crystal's electrons nearly fill whole bands, so the real one may well be a semiconductor."]}, "run_times": {"this_property": ["Our DFT code, r²SCAN single point with Bader charges (12 atoms, 300 k-points, spin-polarised): 2.9 min on 16 vCPUs (Intel Xeon)."]}}